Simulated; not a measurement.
{"formula": "MgAl2SiN4", "space_group": "I-42m", "property": "Seebeck coefficient against doping and temperature", "of": {"carriers": "electrons"}, "method": {"name": "Boltzmann equation at a constant relaxation time, on r²SCAN's bands with spin–orbit coupling", "program": "The DFT code and BoltzTraP2 26.3.1", "known_error": "In our only tests with gaps over 1 eV in r²SCAN, on three oxides and TiCoSb, whose gaps reach 2.2 eV, it fell short of all 14 measured coefficients, typically by a third."}, "notes": ["BoltzTraP2 interpolated the bands from 211 k-points that symmetry leaves distinct, and misses further points near the edges by about 1 meV.", "Each mass is that of one parabolic band with as many electrons and the same conductivity or Seebeck coefficient.", "The values without an axis are for grains of all orientations side by side.", "While one sign of carrier conducts, the coefficient depends on how the relaxation time changes with energy, and not on its length. The second set of values has scattering in proportion to the density of states, which in doped crystals missed measurements by more, nearly always falling short, and sometimes had the wrong sign.", "Doping only moves the Fermi level in the static crystal's bands, which is crude at 10²¹ per cm³. Phonon drag and polarons are left out, and whether the crystal can be so doped or so heated isn't calculated.", "The remaining notes are on the crystal's structure and ground state.", "The gap in r²SCAN is typically 20 to 30% too narrow, by our tests."], "caution": "Some of these results are doubtful; see the notes after them.", "structure": {"cell": {"a": 4.466, "c": 8.417}, "sites": [["Mg", "2a", 0, 0, 0], ["Al", "4d", 0, 0.5, 0.25], ["Si", "2b", 0, 0, 0.5], ["N", "8i", 0.2211, 0.2211, 0.3737]], "relaxed_in": "r²SCAN", "starting_structure": "a calculated one from the Alexandria database"}, "values": {"net_doping_per_cm3": [1e+18, 1e+19, 1e+20, 1e+21], "seebeck_coefficient_microvolt_per_K": {"300 K": [-376, -188, -56, null], "600 K": [-465, -271, -104, null], "900 K": [-521, -325, -148, null]}, "seebeck_coefficient_with_scattering_by_density_of_states_microvolt_per_K": {"300 K": [-327, -148, -36, null], "600 K": [-418, -226, -71, null], "900 K": [-469, -274, -100, null]}, "seebeck_coefficient_by_axis_microvolt_per_K": {"a": {"300 K": [-375, -187, -55, null], "600 K": [-465, -270, -104, null], "900 K": [-519, -323, -146, null]}, "c": {"300 K": [-376, -188, -56, null], "600 K": [-467, -272, -106, null], "900 K": [-524, -328, -152, null]}}, "conductivity_over_relaxation_time_1e18_per_ohm_m_s": {"300 K": [0.07, 0.7, 6.8, null], "600 K": [0.069, 0.69, 6.7, null], "900 K": [0.068, 0.67, 6.6, null]}, "conductivity_over_relaxation_time_by_axis_1e18_per_ohm_m_s": {"a": {"300 K": [0.074, 0.74, 7.1, null], "600 K": [0.073, 0.72, 7.0, null], "900 K": [0.071, 0.71, 6.9, null]}, "c": {"300 K": [0.062, 0.62, 6.1, null], "600 K": [0.061, 0.61, 6.0, null], "900 K": [0.061, 0.61, 6.0, null]}}, "fermi_level_above_the_conduction_band_bottom_eV": {"300 K": [-0.05, 0.03, 0.19, null], "600 K": [-0.15, -0.02, 0.18, null], "900 K": [-0.27, -0.09, 0.16, null]}, "conductivity_mass_in_electron_masses": {"300 K": [0.4, 0.4, 0.42, null], "600 K": [0.41, 0.41, 0.42, null], "900 K": [0.42, 0.42, 0.43, null]}, "seebeck_mass_in_electron_masses": {"300 K": [0.4, 0.4, 0.4, null], "600 K": [0.4, 0.4, 0.41, null], "900 K": [0.41, 0.41, 0.43, null]}, "highest_power_factor_over_relaxation_time_1e10_W_per_m_K2_s": {"300 K": 2.7, "600 K": 9.9, "900 K": 23}, "doping_at_that_power_factor_per_cm3": {"300 K": 2e+19, "600 K": 5e+20, "900 K": 5e+20}, "seebeck_coefficient_at_that_power_factor_microvolt_per_K": {"300 K": -131, "600 K": -58, "900 K": -86}, "with_a_coefficient_of_at_least_100_microvolt_per_K": {"highest_power_factor_over_relaxation_time_1e10_W_per_m_K2_s": {"600 K": 7.5, "900 K": 16}, "doping_at_that_power_factor_per_cm3": {"600 K": 7e+19, "900 K": 3e+20}, "seebeck_coefficient_at_that_power_factor_microvolt_per_K": {"600 K": -130, "900 K": -101}}, "gap_of_these_bands_eV": 3.81}, "ground_state": {"method": "r²SCAN", "program": "dft", "energy_above_hull_meV_per_atom": 43, "magnetic_order": "none"}, "notes_on_the_results": {"notes": ["The bands have a gap of 3.81 eV, against a gap of 3.81 eV without spin–orbit coupling.", "Within 0.3 eV of their bottom, the conduction bands have minima at Γ (one valley).", "A null Seebeck coefficient at one doping is where the Fermi level would lie over 0.5 eV beyond the gap, which wasn't calculated.", "The highest power factor is sought among the dopings of 10¹⁷ to 10²¹ per cm³ that give the coefficient the carriers' own sign, and leave the Fermi level within 0.5 eV of the gap. At 600 and 900 K it is still rising at one of those limits. At 600 and 900 K its coefficient is under 100 μV/K in size, so the carriers' own conduction of heat would leave a poor thermoelectric."]}, "run_times": {"this_property": ["r²SCAN+SOC single point with band energies, 2 runs (8 atoms, 5×5×5 k-mesh): 6 s (bands at 50 k-points) and 12 s (bands at 182 k-points) on 16 vCPUs (AMD EPYC).", "r²SCAN+SOC single point with band energies (8 atoms, 5×5×5 k-mesh, bands at 19 k-points): 9 s on 4 vCPUs (AMD EPYC).", "BoltzTraP2, band interpolation and Boltzmann transport (8 atoms, 12 bands, 211 irreducible k-points): 11 s on 4 vCPUs (AMD EPYC).", "BoltzTraP2, band interpolation and search for valleys (8 atoms, 12 bands, 211 irreducible k-points): 5 s on 4 vCPUs (AMD EPYC).", "Together these used 6.5 vCPU-minutes."]}}